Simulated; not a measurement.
{"formula": "LaWN3", "space_group": "P4mm", "property": "relaxed structure and formation energy", "method": {"name": "r²SCAN", "program": "our DFT code", "known_error": "On compounds other than oxides and halides in our tests, it missed measured formation enthalpies by 0.06 eV per atom and volumes by 1.6% on average. Its competing phases and elements may have used any of our builds. Put on one zero, their energies agreed within 0.13 meV per atom in nine of ten, but about one magnetic run in fifty ended in another state."}, "notes": ["A learned potential took the relaxation's first steps, and DFT finished it. No distortion of lower symmetry was looked for, except any that an order of spins or orbitals brings, so the crystal may be unstable against one.", "The values with spin–orbit coupling rest on a further run, with no atom moved. All the others leave it out. In our tests on six compounds, our DFT code and VASP differed by 0.01 eV per atom on average in the coupling's effect on the formation energy.", "The hull is built from a list of measured and predicted phases of these elements, in the same method. Most of those were relaxed by a learned potential and then loosely by DFT, which in a few left the potential's cell as it was.", "In our tests the cohesive energies of 22 transition metals missed by 0.4 eV per atom on average, and a compound carries its elements' errors in proportion.", "The states at the Fermi level are averaged over about 0.1 eV.", "A label such as N1 counts that element's sites, in the structure's order.", "The formation energy is relative to double hcp La, bcc W and N₂ molecules.", "The relaxed crystal is itself among the listed phases, one from the Materials Project."], "caution": "Some of these results are doubtful; see the notes after them.", "structure": {"cell": {"a": 3.908, "c": 4.402}, "sites": [["La", "1a", 0, 0, 0], ["W", "1b", 0.5, 0.5, 0.4649], ["N", "1b", 0.5, 0.5, 0.8723], ["N", "2c", 0.5, 0, 0.3683]], "relaxed_in": "r²SCAN", "before_relaxation": {"source": "a calculated one from the Materials Project", "space_group": "P4mm", "cell": {"a": 3.923, "c": 4.354}, "sites": [["La", "1a", 0, 0, 0], ["W", "1b", 0.5, 0.5, 0.467], ["N", "1b", 0.5, 0.5, 0.8813], ["N", "2c", 0.5, 0, 0.3743]]}}, "values": {"formation_energy_eV_per_atom": -1.202, "energy_above_hull_meV_per_atom": 18, "cohesive_energy_eV_per_atom": 6.45, "band_gap_eV": 0.0, "states_at_fermi_level_per_eV_per_atom": 0.06, "unenhanced_sommerfeld_coefficient_mJ_per_K2_per_mol_of_atoms": 0.14, "density_g_per_cm3": 9.01, "volume_Å3_per_atom": 13.44, "magnetic_order": "none", "formation_energy_with_spin_orbit_eV_per_atom": -1.191, "band_gap_with_spin_orbit_eV": 0.0, "states_at_fermi_level_with_spin_orbit_per_eV_per_atom": 0.06, "dimensions_of_bonding": 3, "is_polar": true, "nearest_neighbours_Å": {"W–N": 1.79, "La–N": 2.54}, "neighbours": {"La": "12 N (4 at 2.54, 4 at 2.82 and 4 at 3.40 Å), 8 W (4 at 3.44 and 4 at 3.63 Å) and 4 La at 3.91 Å [LaN₁₂ cuboctahedron]", "W": "5 N (1 at 1.79 and 4 at 2.00 Å) and 8 La (4 at 3.44 and 4 at 3.63 Å) [1 more N at 2.61 Å]", "N1": "1 W at 1.79 Å and 4 La at 2.82 Å", "N2": "2 W at 2.00 Å (155° apart) and 4 La (2 at 2.54 and 2 at 3.40 Å)"}, "shortest_distances_of_other_pairs_Å": {"W–W": 3.91}, "lowest_mixture_of_other_formulas": [{"formula": "La2WN4", "space_group": "Fddd", "share_of_atoms": 0.7, "formation_energy_eV_per_atom": -1.408, "structure_is_by_analogy": true}, {"formula": "W2N3", "space_group": "Cm", "share_of_atoms": 0.25, "formation_energy_eV_per_atom": -0.562, "structure_is_from": "the Materials Project"}, {"formula": "N2", "space_group": "Pa-3", "share_of_atoms": 0.05, "formation_energy_eV_per_atom": -0.016, "structure_is_from": "the Materials Project"}], "energy_above_that_mixture_meV_per_atom": -75}, "measured": ["Measured on LaWN3 (R3c): band gap 1.2 eV (powder)."], "notes_on_the_results": {"notes": ["Through its 12 N, La shares faces with 6 La and 4 W, edges with 4 W, and corners with 12 La. Through its 5 N, W shares faces with 4 La, edges with 4 La, and corners with 4 W (W–N–W 155°).", "The crystal lies 18 meV per atom above another structure of this formula, one from the Materials Project in space group R3c. That structure has a formation energy of −1.220 eV per atom and 13.0 Å³ per atom, and is listed with 10 atoms in its primitive cell. On its own mesh of k-points, that structure's gap is 1.5 eV in r²SCAN.", "No lower state came from starting with parallel spins.", "It has no gap, as the valence and conduction bands overlap, by at least 0.27 eV.", "With spin–orbit coupling it has no gap, as the valence and conduction bands overlap by at least 0.24 eV. Without it there is none, as they overlap by at least 0.27 eV. The two overlaps come from different k-points, so a change in them needn't all be the coupling's.", "Its bands, in r²SCAN, touch or overlap only slightly, and that functional can close a real gap."]}, "run_times": {"relaxation_and_ground_state": ["The learned potential PET-MAD, first guess at the structure, which DFT may not use (5 atoms): 10 s on 4 vCPUs (AMD EPYC).", "Our DFT code, r²SCAN single point, 5 runs (5 atoms): from 5 s (490 k-points, light settings) to 8 s (1,296 k-points) on 4 vCPUs (AMD EPYC), summing to 33 s.", "Our DFT code, r²SCAN relaxation (5 atoms, 588 k-points, 7 steps): 12 s on 4 vCPUs (AMD EPYC).", "Our DFT code, r²SCAN single point with band energies, 2 runs (5 atoms, 588 k-points): 4 s (bands at 6 k-points) and 7 s (bands at 273 k-points) on 4 vCPUs (AMD EPYC).", "Our DFT code, r²SCAN single point with band energies (5 atoms, 588 k-points, bands at 906 k-points): 12 s on 16 vCPUs (Intel Xeon).", "Our DFT code, r²SCAN single point with density of states (5 atoms, 256 k-points, 2,048-point k-mesh for the density of states): 7 s on 4 vCPUs (AMD EPYC).", "Our DFT code, r²SCAN+SOC single point with density of states (5 atoms, 256 k-points, 2,048-point k-mesh for the density of states): 14 s on 16 vCPUs (Intel Xeon).", "Our DFT code, r²SCAN+SOC single point with band energies (5 atoms, 256 k-points, bands at 12 k-points): 7 s on 4 vCPUs (AMD EPYC).", "Together these used 12 vCPU-minutes."]}}